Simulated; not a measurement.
{"formula": "Pb2(SO4)F2", "space_group": "C2/c", "property": "refractive index and optical absorption", "method": {"name": "r²SCAN with spin–orbit coupling, by independent particles, with the shift that would give HSE06's gap without the coupling, and without excitons, local fields or phonons", "program": "dft", "known_error": "In our tests it missed 15 measured gaps of compounds of Tl, Pb or Bi by 0.4 eV on average, mostly too low, and eight refractive indices were 4% too high."}, "notes": ["Each transition is smeared by 0.1 eV, which limits how well an onset is placed.", "In our tests on five halides of Tl or Pb, HSE06's gap with the coupling was 0.4 to 1.0 eV narrower than the measured one.", "The remaining notes are on the crystal's structure and ground state.", "The gap in r²SCAN is typically 20 to 30% too narrow, by our tests.", "With spin–orbit coupling a gap in r²SCAN is usually too narrow, so it needn't be nearer the real one than the gap without."], "values": {"refractive_index_at_long_wavelengths": 1.91, "electronic_permittivity": 3.64, "refractive_index_at_589_nm": 1.95, "refractive_index_at_589_nm_by_polarisation": {"along b": 1.94, "at 3° from c": 1.94, "nearly perpendicular to the bc plane": 1.96}, "birefringence_at_long_wavelengths": 0.021, "birefringence_at_589_nm": 0.023, "abbe_number": 30, "onset_of_direct_absorption_at_1_per_μm_eV": 4.66, "onset_above_band_gap_eV": 0.13, "onset_of_direct_absorption_at_10_per_μm_eV": 5.05, "direct_absorption_at_589_nm_per_μm": 0, "efficiency_of_an_ideal_solar_cell_0.5_μm_thick_by_direct_absorption_percent": 0.0}, "measured": ["Measured: refractive index 1.872 (grandreefite, single crystal, at 589 nm, least principal value).", "Measured: refractive index 1.897 (grandreefite, single crystal, at 589 nm, greatest principal value).", "Measured: refractive index 1.873 (grandreefite, single crystal, at 589 nm, middle principal value)."], "structure": {"cell": {"a": 14.317, "b": 4.434, "c": 8.643, "beta": 107.91}, "sites": [["Pb", "8f", 0.155, -0.0118, 0.0765], ["S", "4e", 0, 0.5463, 0.25], ["O", "8f", -0.0054, 0.2562, 0.6077], ["O", "8f", 0.0899, 0.3609, 0.2874], ["F", "8f", 0.2471, 0.4677, 0.1209]], "relaxed_in": "r²SCAN", "starting_structure": "a measured one from the Crystallography Open Database"}, "ground_state": {"method": "r²SCAN", "program": "dft", "energy_above_hull_meV_per_atom": 0, "magnetic_order": "none"}, "notes_on_the_results": {"notes": ["Every transition is moved up by 0.81 eV, which without the coupling would make the least direct gap 5.15 eV, as in HSE06. The coupling narrows r²SCAN's least direct gap by 0.49 eV, to 3.84 eV, which the shift makes 4.66 eV. It narrows r²SCAN's band gap by 0.52 eV, and the same change turns the 5.05 eV in HSE06 into 4.53 eV.", "Up to 12 eV, the mean ε₂, smoothed, has peaks of 3.6 at 6.2 eV, 5.1 at 7.9 eV, 2.9 at 9.9 eV and 3.3 at 11.2 eV.", "Without the coupling, by the same functional and shift, absorption would reach 1 per μm at 5.17 eV, which is 0.12 eV above its band gap of 5.05 eV; the index at 589 nm would be 1.91; the Abbe number would be 36.7; a film's efficiency would be 0.0%."]}, "run_times": {"this_property": ["r²SCAN single point (18 atoms, 36 k-points): 10 s on 4 vCPUs (AMD EPYC).", "r²SCAN single point (18 atoms, 144 k-points): 8 s on 16 vCPUs (AMD EPYC).", "HSE06 single point with band energies (18 atoms, 30 k-points, bands at 5 k-points): 25 s on 16 vCPUs (AMD EPYC).", "r²SCAN+SOC single point with band energies (18 atoms, 36 k-points, with a search for the band edges over many further k-points): 22 s on 16 vCPUs (AMD EPYC).", "r²SCAN+SOC single point with independent-particle optics (18 atoms, 60 k-points, 1,620-point k-mesh for the optics, 112 empty bands): 31 min on 32 vCPUs (AMD EPYC).", "r²SCAN single point with independent-particle optics (18 atoms, 60 k-points, 1,620-point k-mesh for the optics, 56 empty bands): 2.8 min on 16 vCPUs (AMD EPYC).", "r²SCAN single point with independent-particle optics (18 atoms, 80 k-points, 56 empty bands): 12 min on 4 vCPUs (AMD EPYC).", "Together these used 18 vCPU-hours."]}}